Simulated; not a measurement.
{"formula": "Ba3Sr6Mg", "space_group": "P2_1/m", "property": "orbital make-up of the electronic states", "method": {"name": "r²SCAN, with Löwdin's projections of the states", "program": "our DFT code", "known_error": "In our tests on 61 crystals, our DFT code and VASP agreed within 0.05 eV on a centre and 1 point on a share nine times in ten, but another choice of orbitals often changes a share by 10 to 60% of itself, and typically moves a centre by 0.1 eV, or by 0.3 for an early metal's d and 0.7 for a metal's p."}, "notes": ["Our DFT code projects the states on free atoms' orbitals, made orthogonal by Löwdin's method, and our own script averages over energy, so counts and shares are approximate.", "A shell's centre is the mean energy of the middle 80% of its filled states, over all its element's atoms, and its marks are the means around their 10% and 90% points. Its count includes its share of the bonds, so a formally empty shell has one too.", "Energies are from the Fermi level, and states are counted down to −17 eV. A shell may have gaps between its marks, so its centre is a mean and needn't be a level. Weight in a distant band can pull a mark far out, and the centre too.", "Densities of states are of both spins, and are converged to about 5%, except beside narrow peaks and in dips. Those at the Fermi level are averaged over about 0.1 eV, so beside a steep edge they take in its tail.", "The rest of the states lies in shells that aren't named, such as most elements' outer s, or in no orbital, as between the atoms. Most metals' empty p shells aren't projected on, so their neighbours' counts and shares take in part of that weight.", "The empty d shells of Ba and Sr are projected on for the shares, and not for the counts.", "The d shells of Ba and Sr are wide enough to take in part of the neighbours' states, so their weight at the Fermi level can be too high.", "These states are calculated without spin–orbit coupling, which would split Ba 5p."], "caution": "The crystal's structure or ground state is in some doubt; see the notes after the results.", "values": {"filled_shells": {"Ba 5p": {"electrons_per_atom": 6.0, "centre_eV": -14.68, "lower_mark_eV": -14.8, "upper_mark_eV": -14.5}}, "states_at_the_fermi_level_per_eV_per_atom": 0.71, "mean_states_per_eV_per_atom_in_ranges_from_the_fermi_level": {"−1.5 to 0 eV": 0.89, "−0.3 to 0 eV": 0.97, "0 to 0.3 eV": 0.98, "0 to 1.5 eV": 1.54}, "shares_at_the_fermi_level_percent": {"Sr 4d": 50, "Ba 5d": 27, "the rest": 23}, "states_at_the_fermi_level_per_eV_per_atom_of_its_element": {"Ba 5d": 0.63, "Sr 4d": 0.59}}, "structure": {"cell": {"a": 13.995, "b": 4.447, "c": 18.708, "beta": 101.36}, "sites": [["Ba", "2e", 0.0718, 0.25, 0.3046], ["Ba", "2e", 0.229, 0.25, 0.7877], ["Ba", "2e", 0.6078, 0.25, 0.345], ["Sr", "2e", 0.1221, 0.25, 0.5577], ["Sr", "2e", 0.3662, 0.25, 0.4523], ["Sr", "2e", 0.492, 0.25, 0.1083], ["Sr", "2e", 0.6612, 0.25, 0.7477], ["Sr", "2e", 0.7421, 0.25, 0.0095], ["Sr", "2e", 0.9978, 0.25, 0.9032], ["Mg", "2e", 0.2066, 0.25, 0.1251]], "relaxed_in": "r²SCAN", "starting_structure": "a calculated one from the Alexandria database"}, "ground_state": {"method": "r²SCAN", "program": "our DFT code", "energy_above_hull_meV_per_atom": 34, "magnetic_order": "antiferromagnetic"}, "notes_on_the_results": {"notes": ["Within 1.5 eV of the Fermi level the density of states, per eV and atom and averaged over about 0.1 eV, is highest (2.11) at the upper end of that range. Within 1.5 eV of the Fermi level it is lowest (0.62) at −1.40 eV.", "The remaining notes are on the crystal's structure and ground state.", "DFT often gives a metal weak moments that the real one lacks, so this one's may not be real."]}, "run_times": {"this_property": ["Our DFT code, r²SCAN single point with density of states, with its SCF unconverged, 2 runs (40 atoms, 72 k-points, 180-point k-mesh for the density of states, spin-polarised): 15 to 26 min each on 32 vCPUs (AMD EPYC).", "Our DFT code, r²SCAN single point with density of states, 2 runs (40 atoms, 72 k-points, 180-point k-mesh for the density of states, spin-polarised): 59 to 86 min each on 32 vCPUs (Intel Xeon).", "Together these used 100 vCPU-hours.", "Of these, the runs added for the analysis of the shells (methods run: r²SCAN) used 45 vCPU-hours.", "Of these, the runs added for the analysis of the Fermi level (methods run: r²SCAN) used 54 vCPU-hours.", "A calculation may also rest on runs that weren't added for it."]}}